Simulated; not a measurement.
{"formula": "VMnIrZn", "space_group": "F-43m", "property": "magnetocrystalline anisotropy and orbital moments", "method": {"name": "r²SCAN with spin–orbit coupling, by second variation with a local stand-in for r²SCAN's exchange–correlation kernel in the spins' response", "program": "dft", "known_error": "We haven't tested its orbital moments against measurements."}, "notes": ["Orbital moments are means over a site's atoms, within atomic spheres, in second variation, and positive where parallel to the atom's spin.", "The finest k-mesh has 729 points, with 43 empty bands and a smearing of 0.1 eV.", "The remaining notes are on the crystal's structure and ground state.", "r²SCAN can give a metal moments that are too large, or that the real one lacks, and can choose the wrong order."], "caution": "The crystal's structure or ground state is in some doubt; see the notes after the results.", "structure": {"cell": {"a": 6.021}, "sites": [["V", "4a", 0, 0, 0], ["Mn", "4c", 0.25, 0.25, 0.25], ["Ir", "4d", 0.75, 0.75, 0.75], ["Zn", "4b", 0.5, 0.5, 0.5]], "relaxed_in": "r²SCAN", "starting_structure": "a calculated one from the Open Quantum Materials Database"}, "values": {"anisotropy_constant_MJ_per_m3": null, "spin_magnetisation_T": 0.5, "orbital_moments_μB": {"spins along a": {"Mn": 0.03, "Ir": 0.064}}}, "ground_state": {"method": "r²SCAN", "program": "dft", "energy_above_hull_meV_per_atom": 75, "magnetic_order": "ferrimagnetic", "kind_of_order_is_decided_in_this_method": false}, "notes_on_the_results": {"notes": ["In the calculated order, spins are opposed in all of the Mn–V pairs at 2.61 Å. The real crystal's pattern can be another.", "Spin–orbit coupling is added to the collinear state by second variation. In r²SCAN the spin moments within atomic spheres are V −1.29, Mn 3.48, Ir 0.28 μB.", "The crystal and its order are cubic, so to second order in the coupling no direction is favoured. The fourth-order constant that is left isn't calculated. In a metal it is usually some hundredths of a MJ/m³, but can be much more where an atom has a large orbital moment.", "The remaining notes are on the crystal's structure and ground state.", "The magnetic order is undecided, since the lowest states are too close to rank with confidence."]}, "run_times": {"this_property": ["r²SCAN single point with force-theorem magnetic anisotropy (4 atoms, 9×9×9 k-mesh, spin-polarised): 55 s on 4 vCPUs (Intel Xeon)."]}}